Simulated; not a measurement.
{"material": "amorphous SiO₂/largely crystalline HfO₂ with an oxide layer of 75% Ge and 25% Sc", "family": "dipole layers between amorphous silica and largely crystalline hafnia", "design": {"dopant": "Ge", "codopant": "Sc", "share": 25}, "added_cations_1e14_per_cm2": {"Ge": 5.44, "Sc": 1.81}, "method": "Learned potentials made this structure. NEP89 quenched the two films, and PET-MAD relaxed them, and then, with every mass set to 25 u, melted the middle of the stack at 5000 K, held it at 3200 K for 4.5 ps, cooled it to 1400 K in 9 ps and then to 100 K, and relaxed it. r²SCAN at 500 eV (PAW, Γ point, dipole correction) then relaxed it for up to 12 steps, towards 0.12 eV/Å. Atoms tagged 0 stayed where the potentials put them, and those tagged 2 moved as one body. The undoped stacks' and crystalline oxides' values were calculated beforehand in the DFT code, with the same PAW files. A threshold shift is the vacuum step of a blank, which is the same stack with a layer of HfO₂, less this stack's.", "check_against_measurements": "This method missed its check: for six elements, differences between mean shifts were 0.32 V off, where 0.25 was allowed and predicting no change gives 0.44. That supports a large change's direction, and not its size. The other quantities are unchecked. No measured shift was compared for Ge. Measured with Sc alone, in other stacks: −0.05 V for a whole film of its oxide, with fixed charge taken out (Adachi et al., ECS Transactions 11(4), 157, 2007).", "limits": "There is no silicon channel, gate metal or fixed charge, and the layer was put at the interface by hand. The potentials have no explicit long-range electrostatics. PET-MAD's energies favour large dipoles more than r²SCAN's do, so it probably exaggerates differences between layers. The slab's free faces can set its gap. The melt's height is fixed by an assumed volume for each oxide, which the added thickness mostly repeats.", "note": "This is one small glass. Its step scatters from glass to glass by 0.6 to 1.2 V, depending on the layer, so only the mean of many is a prediction. A state's shares are as the DFT code divides it among the atoms, and another division would give other shares.", "zero_of_the_shifts": "The blank only adds HfO₂ to HfO₂, which should shift nothing, yet its vacuum step lies 0.26 ± 0.05 V from that of the stack with no layer, for an unknown cause. So the zero of these shifts is unsure by about that much, and those from the blank were mostly more negative than the measured ones. This layer's mean shift is negative from the blank and positive from the stack with no layer, so the calculation doesn't show which way it moves a threshold.", "threshold_shift_of_all_cells_V": {"mean": -0.176, "standard_error": 0.079, "cells": 125, "mean_from_the_stack_with_no_layer": 0.093}, "r2SCAN": {"vacuum_step_hafnia_less_silica_eV": -0.215, "slab_gap_eV": 3.946, "highest_filled_state_shares": {"Si": 0.0, "O": 0.95, "Hf": 0.05, "Ge": 0.0, "Sc": 0.0}, "lowest_empty_state_shares": {"Si": 0.09, "O": 0.58, "Hf": 0.17, "Ge": 0.16, "Sc": 0.01}, "threshold_shift_V": -1.76, "largest_force_left_eV_per_angstrom": 0.1, "dopants": {"Ge": {"effective_coordination_number": 4.1, "oxygen_bond_angstrom": 1.761, "share_of_its_oxygens_on_Si": 0.32, "share_of_its_oxygens_on_Hf": 0.55}, "Sc": {"effective_coordination_number": 5.21, "oxygen_bond_angstrom": 2.112, "share_of_its_oxygens_on_Si": 0.08, "share_of_its_oxygens_on_Hf": 0.92}}, "Si_O_Si_bridges": 44, "oxygens_on_one_Si": 9, "O_O_bonds": 0}, "structure_from_the_learned_potentials": {"cell_angstrom": [10.5, 10.5, 29.0], "elements": "Si Si O O O Si O Si Si O O Si O O Si O O O O O O Si O O Si Si Si Si O O O Si O O O O Si O Si O O O O O Si O O O Si O O Si O Si O O Si O O O Si O Si O O O O O Si O Si O O O O Hf O Hf O Hf O O Hf O Hf Hf O O Hf O O O Hf O Hf O Hf O O O Hf O Hf O Hf Hf O Hf O O O O O O O O O O O O Hf O O O O Hf Hf O O Hf O O O Hf Hf Hf O Hf O O Hf O O O O O Ge Ge O O O Sc O O Ge O O Sc Ge O O O Ge O Ge O O", "tags": "01101100010001111011011010111101100111011111110010010011101000001100010021211111222212222112121221111122111221211121212122121212122221222111221111111111111111111111111", "positions_angstrom": [[5.265, 9.789, 6.221], [7.467, 5.826, 9.244], [4.888, 9.177, 15.106], [4.364, 3.748, 6.626], [8.534, 5.264, 10.31], [7.611, 5.652, 13.384], [2.082, 4.79, 7.277], [4.171, 7.804, 8.235], [0.012, 1.104, 6.948], [4.371, 0.831, 11.717], [4.382, 6.175, 7.954], [0.307, 8.926, 5.957], [2.952, 1.602, 7.431], [5.272, 2.34, 13.405], [8.158, 10.05, 12.818], [6.436, 2.436, 10.866], [6.377, 4.86, 12.672], [5.263, 8.869, 7.599], [5.174, 3.7, 15.768], [6.998, 0.625, 12.547], [6.665, 4.502, 8.747], [4.074, 8.01, 11.344], [1.816, 2.942, 9.131], [0.81, 10.486, 6.06], [5.784, 1.549, 12.083], [8.231, 9.89, 6.194], [0.378, 0.601, 13.659], [6.854, 7.972, 11.421], [9.896, 7.349, 9.585], [9.124, 5.382, 12.911], [0.596, 0.721, 8.446], [1.782, 8.118, 13.336], [7.866, 9.506, 14.349], [3.448, 6.298, 5.585], [4.139, 8.991, 5.295], [7.075, 7.174, 12.85], [2.782, 1.194, 11.665], [0.519, 5.328, 11.047], [2.056, 1.378, 8.764], [2.836, 8.58, 12.2], [8.057, 9.026, 11.521], [8.394, 2.257, 19.186], [6.714, 7.047, 10.086], [3.841, 4.59, 13.276], [10.034, 5.678, 9.817], [4.784, 4.293, 10.624], [1.498, 8.148, 5.166], [10.365, 4.466, 8.753], [0.188, 5.683, 12.582], [6.758, 9.815, 5.535], [2.825, 8.132, 7.376], [5.822, 3.414, 9.711], [8.307, 6.558, 8.046], [2.994, 7.885, 5.769], [3.818, 8.085, 9.765], [2.5, 0.678, 10.143], [4.846, 5.003, 12.097], [8.932, 0.849, 6.585], [9.65, 0.08, 12.726], [9.318, 9.075, 5.267], [3.603, 5.219, 6.846], [0.397, 2.699, 6.838], [4.455, 2.186, 7.233], [5.073, 0.924, 6.396], [1.131, 4.857, 13.604], [0.617, 7.216, 12.691], [5.297, 2.321, 8.632], [10.45, 8.149, 7.375], [1.056, 3.74, 7.946], [1.792, 0.587, 12.807], [9.045, 8.014, 8.205], [8.076, 9.159, 7.627], [2.235, 5.685, 23.775], [10.355, 2.274, 13.582], [9.231, 5.685, 23.771], [8.768, 6.413, 16.754], [0.005, 5.3, 17.857], [6.374, 8.011, 14.831], [0.87, 2.959, 17.291], [7.568, 0.646, 19.727], [9.224, 2.875, 23.831], [2.23, 0.434, 23.781], [0.482, 1.726, 23.409], [0.486, 0.473, 21.825], [8.758, 10.402, 16.496], [9.238, 9.564, 22.311], [9.236, 0.436, 23.782], [0.481, 3.199, 22.022], [3.983, 6.974, 23.407], [3.507, 1.278, 16.334], [2.503, 2.786, 11.895], [5.733, 8.124, 23.834], [1.204, 4.672, 16.132], [5.728, 0.434, 23.767], [3.892, 0.154, 19.651], [7.491, 0.467, 21.824], [2.234, 4.312, 22.303], [9.252, 4.787, 20.146], [4.645, 9.762, 17.748], [0.812, 9.228, 14.067], [7.34, 5.391, 19.554], [5.796, 9.745, 20.129], [9.228, 4.31, 22.305], [7.469, 5.721, 21.825], [0.45, 5.969, 19.687], [6.199, 8.288, 18.555], [9.57, 8.572, 16.331], [5.726, 4.314, 22.307], [2.235, 2.877, 23.831], [5.952, 6.956, 20.038], [2.233, 8.127, 23.833], [8.799, 1.953, 16.263], [1.852, 9.174, 16.777], [2.406, 9.398, 20.26], [7.488, 8.445, 22.022], [2.97, 5.321, 16.784], [5.728, 5.682, 23.785], [9.172, 9.955, 20.194], [3.971, 0.465, 21.82], [5.404, 5.14, 18.038], [5.734, 9.556, 22.304], [5.726, 2.875, 23.831], [2.404, 7.558, 14.722], [3.984, 8.441, 22.014], [0.261, 0.595, 15.314], [3.978, 1.725, 23.401], [1.594, 1.164, 16.821], [3.98, 3.189, 22.006], [5.241, 1.523, 18.736], [7.482, 6.974, 23.409], [0.486, 8.445, 22.012], [0.488, 5.722, 21.82], [7.476, 3.195, 22.012], [0.557, 9.784, 19.409], [0.486, 6.978, 23.403], [2.235, 9.563, 22.305], [3.987, 5.718, 21.823], [4.264, 5.843, 19.598], [8.071, 7.092, 18.657], [4.289, 7.442, 18.237], [7.479, 1.728, 23.403], [9.238, 8.125, 23.834], [2.181, 0.794, 18.747], [7.951, 4.759, 17.651], [2.108, 3.085, 15.047], [10.284, 0.245, 17.796], [4.695, 5.213, 16.458], [0.744, 8.299, 15.724], [0.423, 7.848, 19.159], [5.473, 8.794, 11.63], [6.314, 1.204, 15.914], [9.369, 3.366, 17.863], [0.249, 6.581, 15.765], [7.626, 6.078, 14.952], [5.012, 0.899, 17.076], [7.026, 7.907, 16.653], [7.452, 10.112, 17.99], [3.687, 8.234, 16.349], [2.407, 3.613, 13.427], [5.662, 4.42, 20.268], [4.931, 6.626, 15.464], [4.408, 6.524, 11.821], [6.157, 2.638, 14.863], [7.666, 3.226, 14.174], [9.267, 2.86, 14.811], [9.699, 4.312, 15.645], [2.291, 5.222, 19.919]]}, "structure_after_r2SCAN": {"cell_angstrom": [10.5, 10.5, 29.0], "elements": "Si Si O O O Si O Si Si O O Si O O Si O O O O O O Si O O Si Si Si Si O O O Si O O O O Si O Si O O O O O Si O O O Si O O Si O Si O O Si O O O Si O Si O O O O O Si O Si O O O O Hf O Hf O Hf O O Hf O Hf Hf O O Hf O O O Hf O Hf O Hf O O O Hf O Hf O Hf Hf O Hf O O O O O O O O O O O O Hf O O O O Hf Hf O O Hf O O O Hf Hf Hf O Hf O O Hf O O O O O Ge Ge O O O Sc O O Ge O O Sc Ge O O O Ge O Ge O O", "tags": "01101100010001111011011010111101100111011111110010010011101000001100010021211111222212222112121221111122111221211121212122121212122221222111221111111111111111111111111", "positions_angstrom": [[5.265, 9.789, 6.221], [7.516, 5.796, 9.248], [5.393, 9.236, 15.165], [4.364, 3.748, 6.626], [8.598, 5.234, 10.305], [7.932, 5.647, 13.38], [2.082, 4.79, 7.277], [4.171, 7.804, 8.235], [0.012, 1.104, 6.948], [4.661, 0.848, 11.592], [4.382, 6.175, 7.954], [0.307, 8.926, 5.957], [2.952, 1.602, 7.431], [5.659, 2.376, 13.258], [8.531, 10.057, 12.672], [6.7, 2.402, 10.721], [6.645, 4.909, 12.67], [5.263, 8.869, 7.599], [5.451, 3.782, 15.544], [7.356, 0.63, 12.403], [6.665, 4.502, 8.747], [4.356, 8.042, 11.33], [1.804, 2.937, 9.131], [0.81, 10.486, 6.06], [6.104, 1.52, 11.965], [8.231, 9.89, 6.194], [0.709, 0.634, 13.599], [7.124, 7.976, 11.394], [9.896, 7.362, 9.575], [9.448, 5.476, 12.851], [0.596, 0.721, 8.446], [2.154, 8.205, 13.314], [8.286, 9.478, 14.171], [3.448, 6.298, 5.585], [4.139, 8.991, 5.295], [7.378, 7.179, 12.808], [3.071, 1.21, 11.597], [0.691, 5.414, 10.94], [2.056, 1.378, 8.764], [3.178, 8.712, 12.186], [8.354, 9.01, 11.397], [9.116, 2.325, 19.181], [6.833, 7.04, 10.09], [4.109, 4.621, 13.302], [10.083, 5.697, 9.808], [4.97, 4.255, 10.699], [1.498, 8.148, 5.166], [10.365, 4.466, 8.753], [0.512, 5.725, 12.512], [6.758, 9.815, 5.535], [2.825, 8.132, 7.376], [5.915, 3.382, 9.698], [8.307, 6.558, 8.046], [2.994, 7.885, 5.769], [3.952, 8.092, 9.778], [2.642, 0.704, 10.102], [5.108, 5.038, 12.126], [8.932, 0.849, 6.585], [10.026, 0.107, 12.594], [9.318, 9.075, 5.267], [3.603, 5.219, 6.846], [0.397, 2.699, 6.838], [4.455, 2.186, 7.233], [5.073, 0.924, 6.396], [1.42, 4.808, 13.484], [1.088, 7.206, 12.649], [5.297, 2.321, 8.632], [10.45, 8.149, 7.375], [1.056, 3.74, 7.946], [2.137, 0.634, 12.791], [9.045, 8.014, 8.205], [8.076, 9.159, 7.627], [3.197, 5.906, 23.76], [10.635, 2.291, 13.539], [10.192, 5.906, 23.757], [9.282, 6.559, 16.711], [0.64, 5.427, 17.804], [6.863, 8.072, 14.804], [1.406, 3.105, 17.305], [8.638, 0.596, 19.734], [10.186, 3.096, 23.816], [3.191, 0.655, 23.766], [1.443, 1.947, 23.394], [1.447, 0.694, 21.811], [9.468, 10.57, 16.512], [10.199, 9.785, 22.297], [10.197, 0.657, 23.768], [1.443, 3.42, 22.008], [4.944, 7.195, 23.393], [3.961, 1.145, 15.974], [2.813, 2.804, 11.833], [6.694, 8.345, 23.82], [1.636, 4.795, 16.069], [6.69, 0.655, 23.753], [4.728, 0.464, 19.59], [8.452, 0.688, 21.81], [3.195, 4.533, 22.289], [10.158, 4.922, 20.154], [5.324, 9.887, 17.727], [1.12, 9.26, 14.029], [8.299, 5.762, 19.688], [6.668, 10.071, 20.069], [10.19, 4.531, 22.291], [8.43, 5.942, 21.81], [1.406, 5.914, 19.629], [6.889, 8.501, 18.482], [10.094, 8.677, 16.31], [6.687, 4.535, 22.293], [3.197, 3.098, 23.817], [6.764, 7.189, 19.976], [3.194, 8.348, 23.818], [9.247, 2.096, 16.237], [2.305, 9.138, 16.907], [3.302, 9.648, 20.208], [8.449, 8.666, 22.008], [3.363, 5.573, 16.583], [6.69, 5.903, 23.771], [10.247, 9.994, 20.143], [4.932, 0.686, 21.805], [5.704, 4.974, 17.94], [6.695, 9.777, 22.289], [6.687, 3.096, 23.817], [2.847, 7.746, 14.71], [4.945, 8.662, 22.0], [0.728, 0.67, 15.261], [4.939, 1.946, 23.386], [2.132, 1.368, 16.699], [4.941, 3.41, 21.992], [5.514, 1.836, 18.378], [8.444, 7.195, 23.394], [1.447, 8.666, 21.998], [1.449, 5.943, 21.806], [8.437, 3.416, 21.998], [1.56, 9.737, 19.13], [1.447, 7.199, 23.388], [3.196, 9.784, 22.291], [4.949, 5.939, 21.809], [5.131, 5.931, 19.575], [8.873, 7.382, 18.594], [5.019, 7.517, 18.208], [8.44, 1.949, 23.389], [10.199, 8.346, 23.82], [2.899, 0.84, 18.521], [8.535, 4.985, 17.776], [2.436, 3.088, 15.017], [10.932, 0.414, 17.765], [5.082, 5.261, 16.376], [1.252, 8.353, 15.705], [1.475, 7.774, 19.192], [5.756, 8.82, 11.583], [6.765, 1.321, 15.732], [9.916, 3.514, 17.854], [0.69, 6.662, 15.638], [8.042, 6.138, 14.922], [5.43, 0.964, 16.844], [7.578, 7.948, 16.613], [8.167, 10.219, 17.96], [4.229, 8.256, 16.402], [2.714, 3.592, 13.381], [6.669, 4.672, 20.216], [5.416, 6.697, 15.44], [4.634, 6.549, 11.818], [6.517, 2.743, 14.716], [8.043, 3.448, 14.138], [9.634, 2.998, 14.778], [10.12, 4.419, 15.643], [3.223, 5.16, 19.973]]}, "run_times": ["melt and quench of 2 cells with the learned potential PET-MAD, 64 runs (167 atoms): 2,068 to 11,118 s each on 4 vCPUs (AMD EPYC, Intel Xeon).", "r²SCAN relaxation, 128 runs (167 atoms): 99 to 1,210 s each on 16 vCPUs (AMD EPYC, Intel Xeon).", "HSE06 single point, 4 runs (167 atoms): 429 to 736 s each on 16 vCPUs (AMD EPYC)."]}